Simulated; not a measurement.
{"formula": "K3NaFeCl6", "space_group": "C2/c", "property": "Raman spectrum", "method": {"name": "harmonic modes at Γ, from force constants by displacements in r²SCAN+U+rVV10", "program": "The DFT code, with our own scripts for the modes and their symmetries", "known_error": "In our tests on 11 magnets with a gap, ten of them with a U, half of 62 measured Raman lines were met within 1.2%, and nine in ten within 3.8%."}, "notes": ["Only a few kinds of bond are examined in naming a mode's motion, so it may also stretch others.", "Scattering by magnons is left out.", "Wavevectors q are in the reciprocal axes of the conventional cell.", "The remaining notes are on the crystal's structure and ground state.", "The crystal's structure is within 0.1 Å of space group R-3c.", "In our tests on five chlorides and bromides, the gap in r²SCAN with a U was up to 1.5 eV too narrow.", "r²SCAN+U+rVV10 can choose the wrong magnetic order, or give one to a crystal that really has none.", "With a U, an order of the d orbitals can distort a crystal far more than it really does."], "caution": "Some of these results are doubtful; see the notes after them.", "values": {"lines_allowed_by_symmetry": 30, "strongest_line_cm-1": null, "strongest_line_percent_of_area": null, "strongest_line_efficiency_1e-9_per_cm_per_sr": null, "total_efficiency_1e-9_per_cm_per_sr": null, "lines": [{"frequency_cm-1": 44, "symmetry": "Bg", "kinetic_energy_and_motion": "Cl 58%, K 22%, Na 20%"}, {"frequency_cm-1": 62, "symmetry": "Ag", "kinetic_energy_and_motion": "Cl 54%, Na 25%, K 20%"}, {"frequency_cm-1": 78, "symmetry": "Ag", "kinetic_energy_and_motion": "K 46%, Cl 41%"}, {"frequency_cm-1": 82, "symmetry": "Ag", "kinetic_energy_and_motion": "K 51%, Cl 49%"}, {"frequency_cm-1": 86, "symmetry": "Bg", "kinetic_energy_and_motion": "Cl 80%, K 19%; turns FeCl₆ groups"}, {"frequency_cm-1": 95, "symmetry": "Bg", "kinetic_energy_and_motion": "K 66%, Cl 32%"}, {"frequency_cm-1": 99, "symmetry": "Bg", "kinetic_energy_and_motion": "Cl 66%, K 30%; turns FeCl₆ groups"}, {"frequency_cm-1": 102, "symmetry": "Ag", "kinetic_energy_and_motion": "K 78%, Cl 19%"}, {"frequency_cm-1": 106, "symmetry": "Bg", "kinetic_energy_and_motion": "K 66%, Cl 28%"}, {"frequency_cm-1": 109, "symmetry": "Ag", "kinetic_energy_and_motion": "K 53%, Cl 46%"}, {"frequency_cm-1": 109, "symmetry": "Bg", "kinetic_energy_and_motion": "K 78%, Cl 19%"}, {"frequency_cm-1": 110, "symmetry": "Ag", "kinetic_energy_and_motion": "K 73%, Cl 26%"}, {"frequency_cm-1": 114, "symmetry": "Ag", "kinetic_energy_and_motion": "Cl 74%, K 25%; turns FeCl₆ groups"}, {"frequency_cm-1": 115, "symmetry": "Bg", "kinetic_energy_and_motion": "Cl 48%, K 43%"}, {"frequency_cm-1": 125, "symmetry": "Bg", "kinetic_energy_and_motion": "Cl 61%, K 36%"}, {"frequency_cm-1": 134, "symmetry": "Bg", "kinetic_energy_and_motion": "Cl 62%, K 38%"}, {"frequency_cm-1": 140, "symmetry": "Ag", "kinetic_energy_and_motion": "Cl 63%, Na 25%"}, {"frequency_cm-1": 151, "symmetry": "Bg", "kinetic_energy_and_motion": "Cl 47%, Na 41%"}, {"frequency_cm-1": 154, "symmetry": "Ag", "kinetic_energy_and_motion": "Cl 92%; bends FeCl₆ groups"}, {"frequency_cm-1": 158, "symmetry": "Bg", "kinetic_energy_and_motion": "Cl 92%; bends FeCl₆ groups"}, {"frequency_cm-1": 166, "symmetry": "Bg", "kinetic_energy_and_motion": "K 56%, Cl 33%"}, {"frequency_cm-1": 169, "symmetry": "Ag", "kinetic_energy_and_motion": "Cl 95%; stretches Fe–Cl antisymmetrically"}, {"frequency_cm-1": 177, "symmetry": "Ag", "kinetic_energy_and_motion": "Cl 76%, K 24%; bends FeCl₆ groups"}, {"frequency_cm-1": 178, "symmetry": "Bg", "kinetic_energy_and_motion": "Cl 75%, K 24%; bends FeCl₆ groups"}, {"frequency_cm-1": 181, "symmetry": "Ag", "kinetic_energy_and_motion": "Cl 97%; bends FeCl₆ groups"}, {"frequency_cm-1": 195, "symmetry": "Bg", "kinetic_energy_and_motion": "Cl 71%, Na 26%; stretches Fe–Cl antisymmetrically"}, {"frequency_cm-1": 196, "symmetry": "Ag", "kinetic_energy_and_motion": "Cl 69%, Na 26%; stretches Fe–Cl antisymmetrically"}, {"frequency_cm-1": 219, "symmetry": "Bg", "kinetic_energy_and_motion": "Na 70%, Cl 29%"}, {"frequency_cm-1": 242, "symmetry": "Bg", "kinetic_energy_and_motion": "Cl 98%; stretches Fe–Cl symmetrically"}, {"frequency_cm-1": 245, "symmetry": "Ag", "kinetic_energy_and_motion": "Cl 99%; stretches Fe–Cl symmetrically"}], "optical_modes_by_where_symmetry_allows_them": {"Raman": "14Ag + 16Bg", "infrared": "16Au + 17Bu"}}, "structure": {"cell": {"a": 11.337, "b": 11.904, "c": 8.281, "beta": 93.09}, "sites": [["K", "4e", 0, 0.1283, 0.25], ["K", "8f", 0.1914, 0.4383, 0.3727], ["Na", "4e", 0, 0.7489, 0.25], ["Fe", "4c", 0.25, 0.25, 0], ["Cl", "8f", 0.0661, 0.3555, 0.0464], ["Cl", "8f", 0.1263, 0.083, 0.9188], ["Cl", "8f", 0.2314, 0.314, 0.7084]], "relaxed_in": "r²SCAN+U+rVV10 (U = 2.5 eV on Fe)", "starting_structure": "a measured one from the Crystallography Open Database"}, "ground_state": {"method": "r²SCAN+U+rVV10", "program": "dft", "energy_above_hull_meV_per_atom": 0, "magnetic_order": "antiferromagnetic", "kind_of_order_is_decided_in_this_method": false}, "notes_on_the_results": {"notes": ["The lines' areas aren't calculated. The DFT code gives a magnet's only in a GGA, and in PBEsol without a U this one has no gap, or almost none.", "Its harmonic spectrum, by frozen waves, has a mode of 48i cm⁻¹ at the zone-boundary point q = (1, 0, 0), so the crystal may distort at 0 K, and all of this is for the undistorted structure.", "The remaining notes are on the crystal's structure and ground state.", "The crystal's relaxation began in space group R-3c with 22 atoms in the primitive cell, and didn't keep that symmetry.", "The magnetic order is undecided, since the lowest states are too close to rank with confidence.", "The gap depends on the order: in r²SCAN+U+rVV10 and on the same k-points, another state, with a net moment of 4.0 μB per formula unit, has a gap that is 0.09 eV narrower."]}, "run_times": {"this_property": ["r²SCAN+U+rVV10 finite-difference Γ-point phonons with their ground state (22 atoms, 16 k-points, spin-polarised): 27 min on 16 vCPUs (AMD EPYC).", "PBEsol single point (22 atoms, 16 k-points, spin-polarised): 43 s on 4 vCPUs (Intel Xeon).", "Together these used 7.1 vCPU-hours."]}}